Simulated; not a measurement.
{"formula": "Rb2SiS3", "space_group": "C2/m", "property": "large polarons", "method": {"name": "r²SCAN+rVV10, by Fröhlich's model and Feynman's solution of it, from the band masses, the Born charges and the vibrations at Γ, with the response to a field in r²SCAN", "program": "dft", "known_error": "In our tests on six simple semiconductors and halides, the electrons' coupling lay within 20% of the value that follows from measurements in five (listed by Devreese, arXiv:cond-mat/0004497) and was half of it in CuCl (whose measured phonon we took from memory), and holes, edges of d or f bands and compounds of Pb, Bi or Po weren't tested."}, "notes": ["Masses are in electron masses, at the polar phonons' energy from each band edge, and α is the Fröhlich coupling. The model leaves out short-range forces, which can trap a carrier whatever its α.", "Here k is in the reciprocal vectors of the cell that is given.", "The remaining notes are on the crystal's structure and ground state.", "The gap in r²SCAN+rVV10 is typically 20 to 30% too narrow, by our tests."], "structure": {"cell": {"a": 13.145, "b": 6.821, "c": 9.48, "beta": 124.97}, "sites": [["Rb", "4i", 0.0809, 0, 0.3615], ["Rb", "4i", 0.303, 0, 0.1868], ["Si", "4i", 0.3844, 0, 0.8207], ["S", "4g", 0, 0.2627, 0], ["S", "4i", 0.2106, 0, 0.7773], ["S", "4i", 0.389, 0, 0.6059]], "relaxed_in": "r²SCAN+rVV10", "starting_structure": "a measured one from the Crystallography Open Database"}, "values": {"electron_frohlich_coupling": 4.06, "electron_polaron_binding_meV": 96, "electron_polaron_mass_m_e": 2.9, "hole_frohlich_coupling": 5.62, "hole_polaron_binding_meV": null, "hole_polaron_mass_m_e": null, "mean_longitudinal_polar_phonon_meV": 23}, "ground_state": {"method": "r²SCAN+rVV10", "program": "dft", "energy_above_hull_meV_per_atom": 0, "magnetic_order": "none"}, "notes_on_the_results": {"notes": ["ε∞ is 3.30 and ε₀ is 6.46, and 1/ε∞ − 1/ε₀, as a mean over directions, is 0.148. The longitudinal polar modes that screen most lie between 10 and 74 meV. One mean stands for them only roughly.", "Electrons, at the zone-boundary point k = (1, 0, −0.5): the conductivity mass is 0.96, and α uses ⟨√m⟩² = 1.1. Summed over the polar modes, α is 4.06, and with a mean phonon of 22 meV the length √(ħ/2mω) is 12.7 Å. The polaron is bound by 95.9 meV, and its mass is 2.9. By direction and band, the masses run from about 0.63 to 2.8 or more, so one mass stands for them only roughly.", "Holes, at Γ: the conductivity mass is 2.0, and α uses ⟨√m⟩² = 2.1. Summed over the polar modes, α is 5.62, and with a mean phonon of 23 meV the length √(ħ/2mω) is 9.0 Å. The polaron is bound by 140 meV, and its mass is 13. The polaron's binding and mass count as no value, since so strongly coupled a carrier may well trap itself and hop, which a large polaron's model doesn't describe. Another valley at a point near k = (1, 0.18, 0), 0.06 eV further from the gap, is left out."]}, "run_times": {"this_property": ["r²SCAN+rVV10 finite-difference Γ-point phonons with their ground state (12 atoms, 36 k-points): 64 s on 16 vCPUs (AMD EPYC).", "r²SCAN DFPT permittivity and Born charges with their ground state (12 atoms, 36 k-points, further k-points of its own for the field's response): 19 s on 16 vCPUs (AMD EPYC).", "r²SCAN+rVV10 single point with band energies, 4 runs (12 atoms, 36 k-points): from 7 s (bands at 27 k-points) to 11 s (bands at 105 k-points) on 16 vCPUs (AMD EPYC), summing to 35 s.", "r²SCAN+rVV10 single point with band energies (12 atoms, 36 k-points, bands at 10 k-points): 10 s on 4 vCPUs (AMD EPYC).", "Together these used 32 vCPU-minutes."]}}